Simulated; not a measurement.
{"property": "charge levels of a point defect", "host": "zinc-blende InP", "formula": "InP", "space_group": "F-43m", "defect": "Si on a site of In", "symbol": "Si_In", "method": "The defects' values and the gaps are calculated by DFT, and not measured. The main ones are the hybrid HSE06's, with r²SCAN's beside them where those were obtained. The program is the DFT code, a plane-wave PAW code, at 420 eV, with one mean-value k-point in each supercell. In every functional the cell is held at r²SCAN's lattice, and the host's sites and the distances between them are r²SCAN's. At each charge r²SCAN relaxed many starts in the small cell (sites, bonds made or broken, spins and random moves), and the best of those in the main cell. HSE06 then relaxed the best few at the charges that might be stable, with further starts where a carrier might settle on one atom. In the main cell the lowest states' energies add r²SCAN's change from that k-point to a 2×2×2 mesh. Charged cells have Kumagai and Oba's correction (Phys. Rev. B 89, 195205), by our own code, with the static permittivity. Band edges are the perfect crystal's in the same functional, a hybrid's from a coarse mesh plus r²SCAN's change to a fine one, and they aren't shifted to the measured gap. As a check of the size, r²SCAN's lowest structures were relaxed again in the large cell. There is no spin–orbit coupling, dispersion term or vibrational energy. Each run's spin is collinear and fixed. Open shells with no net spin were tried only on dangling bonds in a covalent crystal, or where some moments had turned over by themselves. Holes on separate anions were mostly tried only with parallel spins, so their net spin is undecided.", "known_error": "Against 60 measured levels of pairs, most of them in Si and none a deep one in an oxide, this method's HSE06 missed by 0.09 eV on average and by at most 0.42, so close levels or spins may be in the wrong order, and 14 of the 60 came out metastable or at or beyond a band's edge. Against 18 measured binding energies HSE06 missed by 0.21 eV on average and by at most 0.74, nearly always binding too strongly. Other functionals' values weren't checked against measurements. Levels in wide-gap oxides and nitrides are probably less sure, since they move with the share of exact exchange. The large cell moved about 95% of r²SCAN's levels and bindings by 0.09 eV or less, though it tends to move a layered host's further. Searching 61 defects again, with three times the random moves, found a lower state in HSE06 for 5 of them, by 0.2 to 0.5 eV, and at 7 of 183 stable charges.", "definitions": "Each charge has the lowest sites, shape and spin that were found for it, so a level may join states on unlike sites. Levels are thermodynamic. Stable charges, structures and unlabelled values are HSE06's. A level at or just beyond an edge is of a localised state, and may lie inside the real gap, above all where HSE06's is too narrow. Another functional's values are for the same charges, from its own valence band, and may lie outside its own gap. They're left out where no such state was obtained in it, or its lowest isn't counted. A state isn't counted if a carrier has over 30% of its weight spread on the far half of the atoms, so shallow, hydrogen-like levels are missing, and such a donor or acceptor shows as charged across the gap. Nor is one in which the host breaks down at an extreme charge, by joining its anions with more holes than the parts bring or by further atoms leaving their sites, though most that have a milder charge's shape do count, as do most pairs with v_O at +2. Such states weren't searched in full. A state's energy is its cell's less the perfect cell's, with its electrons exchanged at the valence band's top and no reservoir for its atoms. Its nearest atoms are in Å from its middle. An atom's moment is the spin in its share of the cell, which can be a neighbour's dangling bond's. A small v is a vacancy.", "notes_with_values_in_HSE06_unless_they_name_another_method": [], "band_gap_eV": {"HSE06": 1.35, "r2SCAN": 1.03}, "stable_charges_in_HSE06": [1], "charge_transition_levels": [], "states": [{"method": "HSE06", "charge": 1, "stable_for_fermi_levels_eV": [0.0, 1.35], "net_spin_μB": 0, "structure": "One Si lies on a 4-fold site of In, with 4 P at 2.31 Å.", "energy_eV": {"HSE06": 4965.163}, "of_which_Kumagai_Oba_correction_eV": 0.06, "nearest_atoms": ["Si 0.00 0.00 0.00", "P -1.34 -1.33 1.33", "P 1.33 1.34 1.33", "P 1.33 -1.33 -1.34", "P -1.33 1.33 -1.34"]}], "search": {"charges_tried": [-1, 0, 1, 2, 3], "r2SCAN_relaxations_in_the_small_cell": 310, "r2SCAN_relaxations_in_the_main_cell": 12, "HSE06_relaxations": 1}, "host_crystal": {"lattice": "relaxed in r²SCAN", "primitive_cell_Å": ["2.9536 -2.9536 0.0000", "-2.9536 0.0000 -2.9536", "2.9536 2.9536 0.0000"], "atoms_Å": ["In 0.0000 0.0000 0.0000", "P 1.4768 -1.4768 -1.4768"], "static_permittivity_in_r2SCAN_xx_yy_zz": [12.7, 12.7, 12.7], "supercells": {"small": {"atoms": 64, "nearest_image_Å": 11.8}, "main": {"atoms": 216, "nearest_image_Å": 17.7, "matrix": [[-3, -6, -3], [-3, 0, 3], [-3, 0, -3]], "k_point": [0.23, -0.23, -0.25]}, "large": {"atoms": 512, "nearest_image_Å": 23.6}}}, "run_times": ["search of many r²SCAN relaxations, four at a time, in the small cell, 5 runs (64 atoms): 991 to 2,189 s each on 16 vCPUs (AMD EPYC).", "r²SCAN relaxation, in the main cell, 13 runs: 4 to 14 s each on one H100.", "HSE06 band edges, in the primitive cell (2 atoms): 10 s on 32 vCPUs (AMD EPYC).", "r²SCAN band edges, in the primitive cell, 2 runs (2 atoms): 5 to 24 s each on 32 vCPUs (AMD EPYC).", "HSE06 relaxation, in the main cell, 2 runs: 12 to 13 s each on one H100.", "r²SCAN single point, in the main cell on 2×2×2 k-points, 4 runs: 8 to 9 s each on one H100.", "r²SCAN single point, in the main cell: 4 s on one H100.", "r²SCAN relaxation, in the large cell, 2 runs: 12 to 15 s each on one H100."]}